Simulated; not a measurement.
{"formula": "KMoP2O7", "space_group": "P2_1/c", "property": "Bader charges", "method": {"name": "r²SCAN+U (U = 2.7 eV on Mo), with Bader's analysis of the density", "program": "our DFT code", "known_error": "In our tests on over 100 crystals, our DFT code's and VASP's mean charges of an element differed by 0.01 e in the median, and by about 0.3 e at most, in perchlorates, where our DFT code's match a calculation with all the electrons."}, "notes": ["Sites are numbered by element in the order of the structure's list, and are given only where an element's atoms differ by 0.05 e or more.", "A Bader charge is not an oxidation state: in a salt it's usually smaller, and in an alloy it also counts how the atoms share the space.", "Our own script averages the atoms' charges, and gives any maximum of the density on a bond between two like atoms of a non-metal or metalloid to those atoms.", "The remaining notes are on the crystal's structure and ground state.", "The gap in r²SCAN+U may be too narrow, but a U on Mo or W can also open a gap in a crystal that is really a metal.", "r²SCAN+U can choose the wrong magnetic order, or give one to a crystal that really has none."], "values": {"mean_charges_e": {"K": 0.9, "Mo": 2.13, "P": 3.88, "O": -1.54}, "charges_of_unlike_sites_e": {"O1": -1.53, "O2": -1.53, "O3": -1.53, "O4": -1.55, "O5": -1.6, "O6": -1.54, "O7": -1.52}, "mean_basin_volumes_Å3": {"K": 20.4, "Mo": 12.8, "P": 2.8, "O": 16.0}}, "structure": {"cell": {"a": 7.395, "b": 10.463, "c": 8.411, "beta": 107.02}, "sites": [["K", "4e", 0.1738, 0.1753, 0.0591], ["Mo", "4e", 0.2333, 0.5996, 0.2602], ["P", "4e", 0.1318, 0.6011, 0.8259], ["P", "4e", 0.445, 0.6404, 0.6961], ["O", "4e", 0.0102, 0.0017, 0.2171], ["O", "4e", 0.0728, 0.7317, 0.7462], ["O", "4e", 0.1295, 0.5972, 0.0028], ["O", "4e", 0.3203, 0.6059, 0.5245], ["O", "4e", 0.345, 0.5739, 0.8229], ["O", "4e", 0.3574, 0.0847, 0.761], ["O", "4e", 0.4603, 0.7172, 0.2378]], "relaxed_in": "r²SCAN+U (U = 2.7 eV on Mo)", "starting_structure": "a measured one from the Crystallography Open Database"}, "ground_state": {"method": "r²SCAN+U", "program": "our DFT code", "energy_above_hull_meV_per_atom": 0, "magnetic_order": "antiferromagnetic"}, "notes_on_the_results": {"notes": ["The basins leave out 3% of the cell, where the density is under 0.001 electrons per bohr³."]}, "run_times": {"this_property": ["Our DFT code, r²SCAN+U single point with Bader charges (88 atoms, 36 k-points, spin-polarised): 6.5 min on 16 vCPUs (AMD EPYC)."]}}